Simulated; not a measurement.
{"formula": "Rh2B", "space_group": "Fdd2", "property": "electric field gradients and quadrupole couplings", "method": {"name": "r²SCAN", "program": "dft", "known_error": "In our tests on 74 crystals, 83 quadrupole couplings of various elements lay typically 10% from the measured ones, and within 25% four times in five, though small ones can be far off."}, "notes": ["The gradients are for atoms at rest. Vzz is the tensor's principal value of largest size. A coupling is the size of eQVzz/h, for the isotope's tabulated quadrupole moment Q (Stone, IAEA, INDC(NDS)-0833, 2021). A site's number counts its element's sites in the structure's order."], "caution": "Some of these results are doubtful; see the notes after them.", "structure": {"cell": {"a": 8.572, "b": 10.001, "c": 6.59}, "sites": [["Rh", "16b", 0.0256, 0.1296, 0], ["Rh", "16b", 0.0703, 0.1158, 0.565], ["B", "16b", 0.0443, 0.2273, 0.2791]], "relaxed_in": "r²SCAN", "starting_structure": "a calculated one from the Alexandria database"}, "values": {"sites": {"Rh1": {"Vzz_1e21_V_per_m2": 2.45, "asymmetry": 0.5}, "Rh2": {"Vzz_1e21_V_per_m2": 6.43, "asymmetry": 0.38}, "B": {"Vzz_1e21_V_per_m2": 0.39, "asymmetry": 0.66, "Vzz_axis": "at 83° to its shortest bond (to Rh)", "isotope": "11B", "quadrupole_coupling_size_MHz": 0.387, "highest_NQR_line_MHz": 0.207}}}, "ground_state": {"method": "r²SCAN", "program": "dft", "energy_above_hull_meV_per_atom": 15, "magnetic_order": "none"}, "notes_on_the_results": {"notes": ["By Löwdin's projections, B's p orbital along the axis of Vzz holds 0.83 electrons, and the two across it 0.85 each on average. These counts move charge from anions to cations, so they compare only between sites with like neighbours, and to about 0.03 electron. In our tests an imbalance of under 0.2 electron followed the gradient poorly.", "At Rh1 and Rh2, a coarser mesh of k-points may change the gradient by up to a quarter, or by 0.04 × 10²¹ V/m² where it is small.", "The remaining notes are on the crystal's structure and ground state.", "The crystal lies 15 meV per atom above another structure of this formula, one from our own calculations in space group P2_1/m."]}, "run_times": {"this_property": ["r²SCAN single point with electric field gradients, 2 runs (12 atoms): 20 s (9×9×9 k-mesh) and 36 s (1,536 k-points) on 16 vCPUs (Intel Xeon).", "r²SCAN single point (12 atoms, 9×9×9 k-mesh): 23 s on 16 vCPUs (Intel Xeon).", "Together these used 21 vCPU-minutes."]}}